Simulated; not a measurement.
{"formula": "BaLa2Cr2TiO9", "space_group": "Cmmm", "property": "surface energy and band edges", "of": {"face": "(1 1 0)", "termination": "half a plane of BaO, with CrO2 at 0.91 Å beneath it as cut"}, "method": {"name": "r²SCAN+U (U = 1 eV on Cr and 1.4 eV on Ti) on a slab, with HSE06 for the band edges that are marked so", "program": "dft", "known_error": "Magnets with a gap are untested, and on ten faces of other crystals ionisation energies were on average 0.8 eV too low in r²SCAN and 0.4 eV off in HSE06, and up to 1.7 and 1.1 too low. No slab in those tests had a U."}, "notes": ["The slab was started in the crystal's magnetic order, and no other was tried at the face.", "The band edges are the crystal's own, and leave out the face's states in the gap.", "The moments are sizes, for each element's outermost atoms, however deep those lie. Each is within a sphere whose radius is about 0.4 of its atom's shortest bond, so a change in that bond at the face changes the value by that alone.", "The cut leaves half of one plane on each side, and a face that ends in a whole plane can have very different values.", "With a U, the d or f electrons at a face may have several states, and no other was sought.", "The slab is bare and stoichiometric. A learned potential (PET-OMat) chose its cut and starting positions, from which r²SCAN+U relaxed it, with its middle held. A reconstruction may have been missed.", "The remaining notes are on the crystal's structure and ground state.", "In our tests on oxides, the gap in r²SCAN with a U missed measured ones by 0.5 eV on average, and was about as often too wide as too narrow.", "r²SCAN+U can choose the wrong magnetic order, or give one to a crystal that really has none."], "caution": "Some of these results are doubtful; see the notes after them.", "values": {"surface_energy_J_per_m2": 1.52, "ionisation_energy_eV": 3.47, "electron_affinity_eV": 1.15, "ionisation_energy_hse06_eV": 4.27, "electron_affinity_hse06_eV": 0.79, "gap_at_face_eV": 1.83, "empty_surface_states_below_conduction_bottom_eV": 0.49, "tensile_surface_stress_averaged_over_directions_N_per_m": 0.4, "outer_atoms_move_out_from_slab_middle_A": {"O": -0.49, "Ba": -0.05}, "moment_within_spheres_of_topmost_atoms_μB": {"Cr": 2.2}, "their_moment_within_spheres_in_the_crystal_μB": {"Cr": 2.34}}, "structure": {"cell": {"a": 5.571, "b": 16.546, "c": 3.916}, "sites": [["Ba", "2a", 0, 0, 0], ["La", "4i", 0, 0.329, 0], ["Cr", "4j", 0, 0.1672, 0.5], ["Ti", "2c", 0.5, 0, 0.5], ["O", "2b", 0.5, 0, 0], ["O", "4f", 0.25, 0.25, 0.5], ["O", "4i", 0, 0.1738, 0], ["O", "8q", 0.2375, 0.4135, 0.5]], "relaxed_in": "r²SCAN+U (U = 1 eV on Cr and 1.4 eV on Ti)", "starting_structure": "a calculated one from the Materials Project", "slab": {"atoms": 90, "thickness_A": 15.8, "surface_cell": {"a": 7.83, "b": 8.73, "gamma": 90.0}}}, "ground_state": {"method": "r²SCAN+U", "program": "dft", "energy_above_hull_meV_per_atom": 19, "magnetic_order": "antiferromagnetic"}, "notes_on_the_results": {"notes": ["Relaxed in a learned potential, the crystal itself gains a little by distorting, which may have lowered this surface energy by up to 0.11 J/m².", "The surface stress isn't converged with thickness: a thinner slab gives 0.8 N/m.", "The cut breaks 17.6 Ba–O (2.79 to 2.88 Å), 11.7 La–O (2.74 to 2.79 Å) and 8.8 Cr–O (1.95 to 1.98 Å) bonds per nm², for the two new faces together.", "Another cut of this face gives 1.56 J/m², as the mean of its two sides."]}, "run_times": {"this_property": ["The learned potential PET-OMat, first guess at the structure, which DFT may not use (30 atoms): 11 s on 4 vCPUs (AMD EPYC).", "The learned potential PET-OMat, screening and relaxations of candidate slabs, 8 runs: from 11 s (at most 96 atoms) to 8.4 min (at most 200 atoms, 7 faces) on 16 vCPUs, summing to 25 min.", "r²SCAN+U single point, 26 runs (spin-polarised): from 13 s (30 atoms, 42 k-points) to 27 min (90 atoms, 100 k-points, cell with vacuum) on 16 vCPUs, summing to 2.1 h.", "r²SCAN+U single point, 5 runs (spin-polarised, cell with vacuum): from 21 min (150 atoms, 30 k-points) to 50 min (180 atoms, 28 k-points) on 32 vCPUs (AMD EPYC), summing to 2.7 h.", "r²SCAN+U relaxation in a fixed cell, 6 runs (spin-polarised, cell with vacuum): from 98 s (60 atoms, 6 k-points, 8 steps) to 12 min (180 atoms, 4 k-points, 8 steps) on 16 vCPUs (AMD EPYC), summing to 25 min.", "r²SCAN+U single point with band energies, 4 runs (spin-polarised): from 15 s (30 atoms, 36 k-points, bands at 1 k-point) to 19 min (180 atoms, 6 k-points, bands at 17 k-points, cell with vacuum) on 16 vCPUs (AMD EPYC), summing to 27 min.", "HSE06 single point with band energies (30 atoms, 36 k-points, bands at 1 k-point, spin-polarised): 91 s on 16 vCPUs (AMD EPYC).", "HSE06 single point, 3 runs (spin-polarised, cell with vacuum): from 2.7 min (60 atoms, 4 k-points) to 6.1 min (120 atoms, 2 k-points) on 16 vCPUs (AMD EPYC), summing to 12 min.", "Together these used 144 vCPU-hours.", "These runs were for 8 cuts of its faces together."]}}